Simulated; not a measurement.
{"formula": "LaMg2Bi2", "space_group": "Cmcm", "property": "optical response and colour of a metal", "method": {"name": "r²SCAN+rVV10", "program": "dft", "known_error": "In our tests on 21 metals, its reflectance near 633 nm missed the measured one by 4 percentage points in the median, but by 19 to 28 in copper, TiN and AuAl₂, and in an earlier test by 38 in VN."}, "notes": ["The spectrum is that of independent particles, without local fields or spin–orbit coupling. The free electrons' damping isn't calculated, but taken as 0.1 eV. The transitions between bands are smeared by 0.1 eV, and their lifetimes, which would smooth peaks and dips, are left out.", "A reflectance is a flat surface's at normal incidence, and the colour is that of its mirror reflection in daylight. They and ε are means over polarisations. The film is free-standing and has that mean ε, and the sunlight is AM1.5G. The sphere is far smaller than the wavelength, and a value for a range is a mean over photon energy. The dip is the lowest clear local minimum from 390 to 750 nm, and its place is only rough.", "r²SCAN+rVV10 misplaces the f levels of La, so the transitions from or to them are unreliable.", "The lowest plasmon is taken as the first energy at which ε₁ rises through zero with an ε₂ under 2, or under 5 if that zero is sharp. The strongest peak of energy loss can lie far higher. Over 8 eV ε₁ often grazes zero, so the plasmon can be many eV wide, and another zero could have counted. Its energy hasn't been tested against measurement."], "caution": "The crystal's structure or ground state is in some doubt; see the notes after the results.", "structure": {"cell": {"a": 4.513, "b": 27.728, "c": 4.521}, "sites": [["La", "4c", 0, 0.1566, 0.25], ["Mg", "4c", 0, 0.5418, 0.25], ["Mg", "4c", 0, 0.9607, 0.25], ["Bi", "4c", 0, 0.383, 0.25], ["Bi", "4c", 0, 0.7503, 0.25]], "relaxed_in": "r²SCAN+rVV10", "starting_structure": "a calculated one from the Alexandria database"}, "values": {"unscreened_plasma_energy_of_free_electrons_eV": 4.19, "least_unscreened_plasma_energy_over_polarisations_eV": 1.24, "polarisation_of_plasmon_and_onset": "along c", "lowest_plasmon_eV": 12.3, "interband_onset_eV": null, "reflectance_percent": {"450 nm": 52, "550 nm": 55, "633 nm": 53, "650 nm": 52}, "permittivity_at_633_nm": {"ε1": 6.5, "ε2": 24}, "dip_in_reflectance": {"wavelength_nm": 690, "reflectance_percent": 51}, "interband_ε2": {"0.5 eV": 37, "0.75 eV": 28, "1 eV": 20, "1.25 eV": 18, "1.5 eV": 19, "2 eV": 24, "3 eV": 20, "5 eV": 5.6}, "colour_CIELAB": {"L*": 79, "a*": -2, "b*": 1, "C*": 3}, "sunlight_absorbed_by_an_opaque_piece_percent": 43, "daylight_through_a_10_nm_film_percent": 19, "width_of_hyperbolic_range_eV": 0.62, "absorption_of_a_small_sphere_in_water_um2_per_um3": {"400 to 700 nm": 13, "700 to 1350 nm": 5.6}, "mean_interband_ε2_from_800_to_2500_nm": 23}, "ground_state": {"method": "r²SCAN+rVV10", "program": "dft", "energy_above_hull_meV_per_atom": 78, "magnetic_order": "none"}, "notes_on_the_results": {"notes": ["The free electrons' plasma energy is 4.19 eV (5.0 along a, 1.2 along b and 5.1 along c). The plasmon is given for light polarised along c, where the crystal conducts best. That polarisation's ε₁ first rises through zero at 1.75 eV, but with an ε₂ of 15 that is too damped to count as a plasmon. The lowest zero that is sharp, or has little loss, is the plasmon at 12.30 eV.", "Up to 8 eV, the mean ε₂ of the transitions between bands has a local peak of 24 at 2.1 eV. For light polarised along c, the ε₂ of the transitions between bands is already over 1 at 0.3 eV, the lowest energy that is looked at, so no onset is given. A clear window, in which it stays under 1 just above the plasmon, is looked for only where the plasmon lies under 5 eV.", "At 633 nm, depending on the polarisation, it reflects 51% along a, 58% along b and 49% along c, a contrast of 9 points.", "The absorption of a small sphere of it in water has no strong, clear peak between 0.5 and 5 eV, but rises to 87 μm² per μm³ by 5 eV. The sphere's plasmon needs ε₁ near −3.5 and a small ε₂.", "From 0.31 eV to 0.93 eV the crystal is hyperbolic: ε₁ is negative for one polarisation and positive for another, and in both larger in size than ε₂. The loss matters least at 0.67 eV, where ε is −50 + 43i along a, 22 + 19i along b and −35 + 50i along c. Its lower end is set by the positive ε₁, and just beyond it ε is 24 + 24i along b. Its upper end is set by the negative ε₁, and just beyond it ε is −23 + 23i along a.", "The remaining notes are on the crystal's structure and ground state.", "Another structure of this formula, one from Alexandria in space group P-3m1, lies 35 meV per atom below the crystal."]}, "run_times": {"this_property": ["r²SCAN+rVV10 single point with independent-particle optics (10 atoms, 200 k-points, 164 bands, k·p interpolation between the k-points): 5.0 min on 4 vCPUs (Intel Xeon)."]}}